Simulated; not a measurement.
{"step": "CH3N(CH3)CH2CH2NCH3* → CH3N(CH3)CH2CHNCH3* + H*", "face": "NiSi(111)", "about": "Part of a network of reactions for the thermal atomic layer deposition of NiSi on itself. The slab was cut from the crystal at rev-vdW-DF2's lattice (a = 5.156, b = 3.364, c = 5.600 Å), and is 8.2 Å thick, with its lowest 57% of atoms held and Ni and Si outermost. In rev-vdW-DF2 it had the lowest surface energy, by only 1 to 3%, of 39 endings of 9 low-index faces that aren't polar, each in its smallest cell, at chemical potentials midway between those of the film's equilibria with its two neighbouring solids. In rev-vdW-DF2's tests of this slab with Cl, CO and an adatom, a finer k-mesh than the energies' moved an energy of adsorption by up to 0.01 eV (0.8%), a wider cell (where the site was the same) by 0.009 eV (0.7%), and more held layers by 0.03 eV (2.3%), where the percentages are of those energies' mean size.", "method": "Plane-wave PAW DFT in our DFT code. rev-vdW-DF2 made the structures and vibrations, from starts that learned potentials proposed, and r²SCAN+rVV10, optB88-vdW and RPBE are single points on those structures. optB88-vdW is close kin to rev-vdW-DF2, so their agreement shows little, and RPBE has no dispersion, so it binds large fragments too weakly. A star marks what is adsorbed. Each fragment is alone in its cell on a clean face, where a film that grows is crowded and rough. Energies are electronic, with no zero-point energy unless they say so. The slab is Ni42Si48, with its lowest 51 atoms held, in a cell of 1.16 nm² by 25 Å, with a dipole correction. Its k-mesh is 2×2 shifted for structures and 3×3 shifted for energies, which are extrapolated from a Gaussian smearing of 0.2 eV. Each energy had a search for lower electronic states. rev-vdW-DF2's also tested for a magnet, and the other methods have spin only where it found one. Wavenumbers are with the slab held still, so by the reduced mass the stretch of a bond to one of its atoms is too low, by up to about half where that atom is much the lighter. Reactants and products are each at their lowest found, and apart, from runs that aren't among those timed here. Atoms count as bonded within 1.22 times the sum of their covalent radii plus 0.1 Å, and hollows of different stacking aren't told apart.", "search": "The learned potential PET-MAD began 18 scans and 40 guesses with the bonds half made, and refined the lowest, which it also tried at 24 other places. Another learned potential climbed from 32 copies of the lowest tops. DFT tried 4 of the lowest paths, and a lower one may exist. Moves between sites and conformers are taken to be faster than the step. One calculator jumped between all these structures, which is the likely cause of any warning on its trajectory's energy.", "known_errors": ["Against 15 barriers of small molecules on Ru, Rh, Ir and NiAl, derived from measurements (three are those of functionals that match molecular beams, one of them RPBE), the mean absolute error was 0.41 eV (46% of the mean size) in rev-vdW-DF2, 0.50 (55%) in r²SCAN+rVV10, 0.35 (39%) in optB88-vdW and 0.16 (18%) in RPBE. On average rev-vdW-DF2 put the 7 from the gas 0.56 eV (77%) too low, the 5 splittings on the surface 0.29 eV (31%) too low and the 3 recombinations 0.28 eV (22%) too high. In rev-vdW-DF2, 29 differences between them of over 0.2 eV (0.87 on average) were 58% off, and 86% had the right sign. So rev-vdW-DF2 missed our pass mark (0.2 eV and 25%, with differences under 50% off and 85% right in sign). RPBE met it. Trends between faces are barely tested. No measured case had a halogen, a precursor or a large ligand, or was on Mo or a silicide.", "A random 162 steps were searched again on PET-MAD alone, about three times as hard and from another seed. In rev-vdW-DF2 its top was over 0.1 eV lower (about 14% of a typical barrier) in 24, and that much higher in 11. Only 10 of the lower ones were converged saddles that lead to the products, and those were at most 0.5 eV lower.", "As a test of the program alone, VASP made r²SCAN+rVV10 single points on the same structures for 1099 steps of smaller fragments without spin. Its barriers differed from our DFT code's by a mean 0.004 eV (0.6% of their mean size), and by at most 0.03."], "outcome": "The top is a saddle that was converged on DFT's forces, with a negative curvature along its mode. DFT relaxations from its two sides gave the structures before and after it. Those could stop at 0.05 eV/Å, so either may be a shelf and no true minimum.", "top_above_the_reactants_eV": {"rev-vdW-DF2": 1.18, "r²SCAN+rVV10": 1.16, "optB88-vdW": 1.3, "RPBE": 1.29, "range": "0.14 eV, 11% of their mean size (0.14 eV without RPBE)"}, "reaction_energy_eV": {"rev-vdW-DF2": -0.43, "r²SCAN+rVV10": -0.57, "optB88-vdW": -0.41, "RPBE": -0.32, "range": "0.25 eV, 58% of their mean size (0.16 eV without RPBE)", "signs": "agree"}, "rates": {"about": "By transition-state theory, at kT/h over the highest in free energy of the top and the two sides, with no tunnelling, diffusion or count of equivalent paths. Where two fragments meet, a constant is per site, and is to be multiplied by both coverages. The adsorbate's atoms vibrate harmonically on a rigid slab, with imaginary modes and those under 50 cm⁻¹ raised to that, which understates the entropy of what is loosely bound.", "°C": [200, 300, 400], "forward": {"rev-vdW-DF2_zero_point_change_to_the_top_eV": -0.17, "rev-vdW-DF2_prefactor_over_the_top_at_300_°C_per_s": "5.3e+12", "log10_rate_constant_per_s": {"rev-vdW-DF2": [1.9, 3.9, 5.2], "r²SCAN+rVV10": [2.1, 4.0, 5.4], "optB88-vdW": [0.6, 2.8, 4.3], "RPBE": [0.7, 2.9, 4.4], "range": [1.5, 1.2, 1.1], "range_without_RPBE": [1.5, 1.2, 1.1]}}, "backward": {"rev-vdW-DF2_zero_point_change_to_the_top_eV": -0.05, "rev-vdW-DF2_prefactor_over_the_top_at_300_°C_per_s": "1.4e+13", "log10_rate_constant_per_s": {"rev-vdW-DF2": [-3.6, -0.6, 1.5], "r²SCAN+rVV10": [-4.9, -1.7, 0.6], "optB88-vdW": [-4.7, -1.5, 0.7], "RPBE": [-3.5, -0.5, 1.5], "range": [1.4, 1.2, 0.9], "range_without_RPBE": [1.3, 1.1, 0.9]}}}, "in_rev-vdW-DF2": {"apart": {"CH3N(CH3)CH2CH2NCH3*": "N to 1 Si (×2)", "CH3N(CH3)CH2CHNCH3*": "N to 1 Si (×2); C to 1 Si", "H*": "H to 1 Si"}, "along_the_path": {"before": {"eV_against_the_top_on_the_structures_mesh": -0.94, "parting_C6–H8_Å": 1.11, "bonded": "N to 1 Si (×2)"}, "top": {"eV_against_the_top_on_the_structures_mesh": 0.0, "parting_C6–H8_Å": 1.67, "bonded": "N to 1 Si (×2); C to 1 Ni; H to 1 Ni"}, "after": {"eV_against_the_top_on_the_structures_mesh": -0.58, "parting_C6–H8_Å": 2.61, "bonded": "N to 1 Si (×2); C to 1 Ni; H to 1 Ni and 1 Si"}}, "at_the_top": {"bonds_to_the_slab_Å": {"N5–Si(s)": [1.75], "C6–Ni(s)": [2.15], "H8–Ni(s)": [1.49], "N12–Si(s)": [2.15]}, "own_bonds_Å": {"C1–N5": 1.46, "N5–C6": 1.45, "C6–C9": 1.52, "C9–N12": 1.49, "N12–C13": 1.49, "N12–C17": 1.49}, "bader_charge_e": -0.9, "bader_charges_e": {"C1": 0.34, "N5": -1.39, "C6": 0.2, "C9": 0.3, "N12": -1.07, "C13": 0.26, "C17": 0.28}, "work_function_eV": {"clean": 4.92, "with_it": 3.51}, "d_band_centre_of_the_bonded_atoms_when_clean_eV": -2.02, "largest_move_of_a_slab_atom_Å": 0.22, "wavenumbers_cm-1": "849i 79 96 123 132 163 178 205 244 258 268 301 322 328 366 425 441 492 603 642 793 869 924 964 993 1044 1075 1095 1118 1121 1136 1155 1197 1214 1268 1306 1345 1375 1396 1404 1412 1422 1426 1434 1440 1446 1458 1958 2803 2873 2876 2919 2924 2927 2976 2993 2999 3011 3023 3055", "structure_Å": "C1 0.00 0.00 2.82; H2 -0.58 -0.32 3.70; H3 1.06 0.12 3.13; H4 -0.38 0.98 2.50; N5 -0.14 -0.95 1.73; C6 0.43 -2.27 1.92; H7 1.33 -2.18 2.56; H8 1.68 -2.89 0.99; C9 -0.42 -3.33 2.61; H10 -0.56 -3.08 3.69; H11 0.14 -4.28 2.56; N12 -1.77 -3.57 2.04; C13 -2.72 -2.52 2.52; H14 -3.71 -2.71 2.11; H15 -2.36 -1.53 2.21; H16 -2.75 -2.57 3.63; C17 -2.29 -4.87 2.52; H18 -1.60 -5.68 2.22; H19 -3.28 -5.06 2.07; H20 -2.38 -4.85 3.62; Si(s) 0.05 -0.58 0.02; Ni(s) 0.70 -2.87 -0.13; Si(s) -1.51 -3.59 -0.10"}}, "run_times": ["a search for a fragment's poses with the learned potential PET-MAD (110 atoms): 1,331 s on 16 vCPUs (AMD EPYC).", "a search for a step's saddles with the learned potential PET-MAD (110 atoms): 1,157 s on 16 vCPUs (AMD EPYC).", "rev-vdW-DF2 search for a saddle and its ends in our DFT code, with the learned potential PET-MAD choosing the steps, 2 runs (110 atoms): 439 to 1,009 s each on 16 vCPUs (AMD EPYC).", "rev-vdW-DF2 relaxation of a slab in our DFT code (90 atoms): 40 s on 16 vCPUs (AMD EPYC).", "rev-vdW-DF2 single point on a slab in our DFT code, with a search for lower electronic states, 3 runs (90 to 110 atoms): 27 to 255 s each on 16 vCPUs (AMD EPYC).", "r²SCAN+rVV10 single point on a slab in our DFT code, with a search for lower electronic states, 2 runs (90 to 110 atoms): 126 to 160 s each on 16 vCPUs (AMD EPYC).", "optB88-vdW single point on a slab in our DFT code, with a search for lower electronic states, 2 runs (90 to 110 atoms): 44 to 77 s each on 16 vCPUs (AMD EPYC).", "RPBE single point on a slab in our DFT code, with a search for lower electronic states, 2 runs (90 to 110 atoms): 29 to 43 s each on 16 vCPUs (AMD EPYC).", "searches for saddles and their ends with a learned potential, and not DFT (110 atoms): 30 s on one shared H100.", "rev-vdW-DF2 force constants of an adsorbate by finite differences in our DFT code, 4 runs (110 atoms): 562 to 1,110 s each on 16 vCPUs (AMD EPYC, Intel Xeon)."]}